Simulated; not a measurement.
{"formula": "C10H20Cl3NbO2", "space_group": "P-1", "property": "orbital make-up of the electronic states", "method": {"name": "r²SCAN+rVV10, with Löwdin's projections of the states", "program": "our DFT code", "known_error": "In our tests on 61 crystals, our DFT code and VASP agreed within 0.05 eV on a centre and 1 point on a share nine times in ten, but another choice of orbitals often changes a share by 10 to 60% of itself, and typically moves a centre by 0.1 eV, or by 0.3 for an early metal's d and 0.7 for a metal's p."}, "notes": ["Our DFT code projects the states on free atoms' orbitals, made orthogonal by Löwdin's method, and our own script averages over energy, so counts and shares are approximate.", "A shell's centre is the mean energy of the middle 80% of its filled states, over all its element's atoms, and its marks are the means around their 10% and 90% points. Its count includes its share of the bonds, so a formally empty shell has one too.", "What a shell has below the lowest energy that is counted, as in the 2s bands of N, O and F, is left out, so its count can be short.", "Energies are from the valence-band top, and states are counted down to −12 eV. A shell may have gaps between its marks, so its centre is a mean and needn't be a level. Weight in a distant band can pull a mark far out, and the centre too.", "The shares of the highest filled and the lowest empty state are means over any states that are degenerate with them. Those within 0.3 eV can differ, since a flatter band nearby can outweigh that state.", "The rest of the states lies in shells that aren't named, such as most elements' outer s, or in no orbital, as between the atoms. Most metals' empty p shells aren't projected on, so their neighbours' counts and shares take in part of that weight.", "The remaining notes are on the crystal's structure and ground state.", "In a crystal of molecules, the gap in r²SCAN+rVV10 was typically 35 to 45% narrower than by G₀W₀ in our tests."], "values": {"filled_shells": {"Nb 4d": {"electrons_per_atom": 3.2, "centre_eV": -2.52, "lower_mark_eV": -5.6, "upper_mark_eV": 0.0}, "H 1s": {"electrons_per_atom": 0.7, "centre_eV": -5.21, "lower_mark_eV": -9.8, "upper_mark_eV": -2.6}, "C 2p": {"electrons_per_atom": 3.0, "centre_eV": -5.02, "lower_mark_eV": -8.3, "upper_mark_eV": -1.8}, "O 2p": {"electrons_per_atom": 4.2, "centre_eV": -5.05, "lower_mark_eV": -8.2, "upper_mark_eV": -1.6}, "Cl 3p": {"electrons_per_atom": 5.5, "centre_eV": -2.37, "lower_mark_eV": -3.7, "upper_mark_eV": -1.4}}, "shares_within_0.3_eV_of_the_valence_band_top_percent": {"Nb 4d": 36, "C 2p": 34, "Cl 3p": 22, "H 1s": 2, "O 2p": 2, "the rest": 5}, "shares_within_0.3_eV_of_the_conduction_band_bottom_percent": {"Nb 4d": 74, "Cl 3p": 17, "C 2p": 3, "O 2p": 1, "H 1s": 1, "the rest": 3}, "shares_of_the_highest_filled_state_percent": {"Nb 4d": 35, "C 2p": 34, "Cl 3p": 23, "O 2p": 2, "H 1s": 2, "the rest": 5}, "shares_of_the_lowest_empty_state_percent": {"Nb 4d": 73, "Cl 3p": 17, "C 2p": 3, "O 2p": 1, "H 1s": 1, "the rest": 4}}, "structure": {"cell": {"a": 6.917, "b": 7.214, "c": 15.047, "alpha": 80.56, "beta": 76.85, "gamma": 72.51}, "sites": [["Nb", "2i", 0.0037, 0.231, 0.2161], ["H", "2i", 0.0062, 0.5737, 0.5771], ["H", "2i", 0.0572, 0.0388, 0.9285], ["H", "2i", 0.0894, 0.7505, 0.3419], ["H", "2i", 0.1716, 0.1174, 0.5174], ["H", "2i", 0.1484, 0.3782, 0.9367], ["H", "2i", 0.2328, 0.4249, 0.3539], ["H", "2i", 0.1828, 0.8121, 0.4871], ["H", "2i", 0.2519, 0.0536, 0.6565], ["H", "2i", 0.2602, 0.3224, 0.5201], ["H", "2i", 0.2782, 0.2163, 0.7283], ["H", "2i", 0.3058, 0.0723, 0.8788], ["H", "2i", 0.3059, 0.4374, 0.9998], ["H", "2i", 0.3291, 0.7589, 0.9833], ["H", "2i", 0.3301, 0.7586, 0.281], ["H", "2i", 0.4107, 0.138, 0.4498], ["H", "2i", 0.3561, 0.6007, 0.4401], ["H", "2i", 0.4007, 0.3994, 0.8807], ["H", "2i", 0.4518, 0.9739, 0.7218], ["H", "2i", 0.4549, 0.7185, 0.8677], ["H", "2i", 0.428, 0.8195, 0.4238], ["C", "2i", 0.112, 0.2069, 0.3353], ["C", "2i", 0.1449, 0.3285, 0.397], ["C", "2i", 0.1346, 0.0305, 0.3148], ["C", "2i", 0.2031, 0.9814, 0.883], ["C", "2i", 0.2527, 0.2199, 0.4758], ["C", "2i", 0.2129, 0.8182, 0.3394], ["C", "2i", 0.2644, 0.4541, 0.9327], ["C", "2i", 0.2941, 0.0643, 0.7203], ["C", "2i", 0.306, 0.7729, 0.9127], ["C", "2i", 0.2992, 0.7593, 0.4278], ["O", "2i", 0.1531, -0.0082, 0.7936], ["O", "2i", 0.1714, 0.6578, 0.9082], ["Cl", "2i", 0.1319, 0.5146, 0.1745], ["Cl", "2i", 0.2753, 0.0518, 0.1034], ["Cl", "2i", 0.3325, 0.6057, 0.7029]], "relaxed_in": "r²SCAN+rVV10", "starting_structure": "a measured one from the Crystallography Open Database"}, "ground_state": {"method": "r²SCAN+rVV10", "program": "our DFT code", "energy_above_hull_meV_per_atom": 153, "magnetic_order": "none"}, "run_times": {"this_property": ["Our DFT code, r²SCAN+rVV10 single point with density of states (72 atoms, 48 k-points, 288-point k-mesh for the density of states): 3.5 min on 16 vCPUs (Intel Xeon)."]}}